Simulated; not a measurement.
{"what": "Modifying a surface, as before an etch: O replaced by S, on bare α-quartz SiO₂(0001), closed by siloxane bridges", "coverage": "2 exchanges in the cell, which is 1.4 per nm², or 2/7 for each (1×1) cell of the unreconstructed face", "series": "The coverage changes, through 1, 2, 4, 5, 7 and 10 in the cell.", "method": "Plane-wave PAW DFT in our DFT code, with a smooth cutoff centred on 570 eV, a Γ-centred 2×2 mesh, a dipole correction, and Gaussian smearing of 0.02 eV, extrapolated to zero. Slabs and gases were relaxed in r²SCAN+rVV10. RPBE, rev-vdW-DF2 and HSE06 are single points on the r²SCAN+rVV10 structures and lattice, and of those only rev-vdW-DF2 has dispersion. The cell keeps the untreated lattice, so a modified layer can be strained. Energies have no zero-point, thermal or spin–orbit terms, and none is a barrier. Each slab's energy had a search for lower electronic states, spin-polarised ones included (a lighter one in HSE06). Each gas is the lowest of a few shapes, in each functional's own lowest spin, which needn't be the measured ground state.", "starting_surface": "H₁₄O₇₇Si₃₅, over 143.6 Å². The slab was cut from the bulk crystal, with five planes of Si. Its lowest layers are held at the bulk's places, and their cut bonds are capped with OH. Its top was annealed with the learned potential PET-MAD-S 1.6, and r²SCAN+rVV10 then chose among several forms. Its highest filled level lies at its back.", "search": "Basin hopping with short anneals, on the learned potentials PET-MAD-XS and PET-MAD-S (1.6), which have no spin, tried 5,048 structures, with the added atoms on the surface, in its bonds and beneath it. The lowest structures at a neighbouring coverage (after a further search) were also tried here, first on a learned potential. The surface's own atoms could move, but none was added or lost beyond the exchange, which fixes only the net composition. A structure didn't count if a molecule had come off, if two like added atoms had bonded, if one lay among the held atoms, or if it stood over 6 Å above the starting top. DFT calculated 16 of them and relaxed 16, with PET-MAD-S choosing the optimiser's steps. The lowest in this cell needn't be the real surface's form, nor one that it can reach.", "known_errors": "This surface's values haven't been checked against measurements. On elemental metals, r²SCAN+rVV10 overbound 14 measured adatoms by a mean 12% of their bonds (0.41 eV), and RPBE erred by 5%. Against nine measured enthalpies of reactions among main-group gases, the bare electronic energies were off by a mean 2% (0.16 eV) in r²SCAN+rVV10, 8% in RPBE, 5% in rev-vdW-DF2 and 2% in HSE06. Against four of tungsten's fluorides, which also lack spin–orbit coupling, r²SCAN+rVV10 overbound by a mean 7% (0.9 eV). Removal energies haven't been checked against measurements, and aren't etch rates. They can jump by several eV between coverages, with how well the hole heals. Of about 1,600 whose remaining atoms another calculation also reached, a fifth were over 10% lower with the rest in its lowest known form. RPBE's removal energies can be far below the others'. In one test each on Si, TiN and HfO₂, relaxing the slabs in RPBE at its own volume raised them by 1, 5 and 19% (up to 0.65 eV), which closed under a fifth of that difference. A second search, twice as hard and from another seed, ended over 0.05 eV a cell above or below the first in 3 of 78 plain overlayers, and in 33 of 76 rebuilt layers. Those 33 differed by a median 3% of the mean reaction energy (0.04 eV), and four by over 10%. On the same structures and one k-point, VASP differed from our DFT code by a mean 0.7% in both 173 reaction energies (0.01 eV) and 100 removal energies (0.03 eV).", "lowest_structure_in_r²SCAN+rVV10": "The added atoms lie on the surface, and break none of its back bonds.", "reaction_energies_eV (negative is downhill)": [{"reaction": "O(surface) + H₂S(g) → S(surface) + H₂O(g)", "mean_from_the_starting_surface": {"r²SCAN+rVV10": 1.66, "RPBE": 1.63, "rev-vdW-DF2": 1.55, "HSE06": 1.66}, "methods_on_its_sign": "they agree", "mean_from_1_to_2_in_the_cell": {"r²SCAN+rVV10": 1.64, "RPBE": 1.61, "rev-vdW-DF2": 1.54, "HSE06": 1.65}}, {"reaction": "O(surface) + 1/2 S₂(g) → S(surface) + 1/2 O₂(g)", "mean_from_the_starting_surface": {"r²SCAN+rVV10": 3.32, "RPBE": 3.22, "rev-vdW-DF2": 3.21, "HSE06": 3.33}, "methods_on_its_sign": "they agree"}], "the_modified_layer": {"about": "All in r²SCAN+rVV10, as means over each group. For the surface's own atoms, two numbers are the values before and after the modification. Bonds are judged by distance. A back bond joins two of the starting surface's atoms, other than H and terminal groups, and counts as broken once it's 25% longer or another atom has gone into it. ICOHP (more negative for a stronger covalent bond, and not a bond energy) and the bond order ICOBI come from our DFT code's own, still provisional projection, and compare only between bonds of the same elements. Bader's charges are left out where their basins are in doubt. Löwdin's depend on the projection, and show only trends.", "added_atoms": [{"atoms": "2 S, bonded to 2 Si", "height_over_those_Å": 1.2, "Bader_charge_e": -1.44, "Löwdin_charge_e": -0.27, "S–Si": {"length_Å": 2.076, "ICOHP_eV": -7.64, "ICOBI": 0.94}}], "lowest_and_highest_added_atom_over_the_starting_top_Å": [0.6, 0.65], "mean_distance_to_the_nearest_like_added_atom_Å": {"S": 4.77}, "the_surface's_atoms": [{"atoms": "4 Si, bonded to 1 S of the added atoms", "rise_Å": 0.06, "Bader_charge_e": [3.35, 3.23], "change_of_Löwdin_charge_e": -0.25, "back_bonds_an_atom": {"before": 4.0, "kept": 3.0, "lost_in_the_exchange": 1.0}, "kept_back_bonds": {"to": "O", "length_Å": [1.612, 1.617], "ICOHP_eV": [-9.06, -8.75], "ICOBI": [0.753, 0.744]}}], "broken_back_bonds_in_the_cell": 0}, "levels_eV": {"about": "The edges are the highest filled and lowest empty levels on the mesh, from the vacuum over the top face. The whole slab's are often states of its untreated back, so the upper half's take only levels with a third or more of their weight above about the starting slab's middle, and can jump by 1 eV or more as a level crosses that share. They are a thin slab's, which may be surface states, and aren't the bulk's ionisation energy or electron affinity.", "edges": {"r²SCAN+rVV10": {"before": {"whole_slab": [-8.75, -2.26], "upper_half": [-8.84, -1.56]}, "after": {"whole_slab": [-7.49, -2.2], "upper_half": [-7.49, -1.45]}}, "HSE06": {"before": {"whole_slab": [-9.69, -1.99], "upper_half": [-9.74, -1.36]}, "after": {"whole_slab": [-8.07, -1.92], "upper_half": [-8.07, -1.26]}}}, "rise_of_the_vacuum_level_over_the_held_atoms'_potential": {"r²SCAN+rVV10": -0.04, "RPBE": -0.03, "rev-vdW-DF2": -0.05, "HSE06": -0.06}}, "other_structures": {"others_that_r²SCAN+rVV10_relaxed_to_within_0.01_to_0.2_eV_a_cell": 4, "some_with_other_sites_or_bonds (which needn't be the next lowest)": [{"r²SCAN+rVV10_energy_above_this_one_eV_a_cell": 0.17, "added_atoms": "1 S bonded to 2 Si; 1 S bonded to 2 Si, with at least one of those over 0.6 Å above it. Broken bonds of the surface's own: 0."}]}, "structure": {"about": "Relaxed in r²SCAN+rVV10, in Cartesian Å, and without its 63 deepest atoms.", "cell": [[12.878, 0.0, 0.0], [-6.439, 11.153, 0.0], [0.0, 0.0, 27.0]], "added": ["S 4.49 10.40 10.58", "S 5.41 5.72 10.53"], "others": ["O 10.08 3.69 9.96", "O 0.80 6.96 9.90", "O 1.82 2.22 9.90", "O -3.69 8.62 9.89", "O 6.34 0.64 9.88", "O 7.49 3.68 9.88", "O 6.62 8.44 9.86", "O -0.78 2.04 9.85", "O -1.79 6.85 9.83", "O 3.75 0.47 9.82", "O 1.74 9.97 9.77", "O 2.67 5.17 9.75", "O 3.26 7.78 9.71", "O -0.36 4.63 9.71", "O 8.84 1.42 9.69", "O 4.30 3.05 9.68", "O -1.21 9.44 9.67", "O -5.67 11.02 9.61", "O 8.15 6.25 9.59", "Si 6.09 9.88 9.38", "Si 7.02 5.13 9.36", "Si 3.17 9.35 9.36", "Si 4.12 4.61 9.33", "Si -1.35 3.45 9.31", "Si 8.80 2.98 9.30", "Si -0.46 6.17 9.27", "Si 3.26 1.90 9.27", "Si -2.24 8.29 9.27", "Si 2.24 6.64 9.26", "Si -1.34 10.99 9.26", "Si 7.78 0.30 9.26", "Si 0.57 1.43 9.25", "Si 7.96 7.82 9.24", "O 5.83 9.80 7.78", "O 6.76 5.03 7.76", "O 3.32 9.55 7.74", "O 4.25 4.80 7.71", "O -1.49 3.39 7.70", "O 8.83 3.18 7.68", "O 3.13 1.83 7.65", "O -2.37 8.21 7.65", "O 2.15 6.64 7.65", "O -0.41 6.32 7.64", "O 7.69 0.27 7.64", "O -1.31 11.13 7.64", "O 0.57 1.62 7.63", "O 7.94 8.02 7.62", "Si 4.61 9.45 6.77", "Si 5.55 4.67 6.76", "Si 10.14 3.07 6.72", "Si 0.90 6.25 6.70", "Si 0.01 11.04 6.69", "Si 1.88 1.48 6.69", "Si -3.63 7.87 6.69", "O 5.58 3.18 6.15", "O 0.04 9.53 6.14", "O 0.94 4.74 6.13", "O -4.57 11.12 6.13", "O 4.64 7.97 6.13", "O -3.65 6.36 6.13", "O 10.13 1.58 6.11"]}, "run_times": ["r²SCAN+rVV10 relaxation of the starting surface in our DFT code, with other functionals' single points (126 atoms): 661 s on 16 vCPUs (AMD EPYC).", "r²SCAN+rVV10 relaxations of a gas in our DFT code, with other functionals' single points, 4 runs (2 to 3 atoms): 143 to 800 s each on 8 vCPUs (AMD EPYC).", "relaxations with the treatment undone, on the learned potential PET-MAD-S (1.6): 197 s on 16 vCPUs (Intel Xeon 6975P-C).", "HSE06 single points in our DFT code, from r²SCAN+rVV10's states (126 atoms): 1,270 s on 32 vCPUs (Intel Xeon).", "basin hopping on the learned potentials PET-MAD-XS and PET-MAD-S (1.6), 5 runs (126 atoms): 1,014 to 1,473 s each on 16 vCPUs (AMD EPYC, Intel Xeon).", "r²SCAN+rVV10 relaxations of a coverage's candidates in our DFT code, with other functionals' single points (126 atoms): 2,248 s on 16 vCPUs (AMD EPYC).", "relaxations with a learned potential, and not DFT, 3 runs (126 atoms): 2 s each on one shared H100.", "HSE06 single points in our DFT code, from r²SCAN+rVV10's states (126 atoms): 40 s on one H100."]}